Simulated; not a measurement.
{"formula": "Ni2CoS3", "space_group": "P3m1", "property": "plasma frequency and Fermi velocity", "method": {"name": "r²SCAN", "program": "The DFT code and BoltzTraP2 26.3.1", "known_error": "In our tests on 28 metals, its plasma frequencies missed the measured ones by 13% in the median and were mostly too high, most of all in the magnets Fe and FeSn, at 1.7 and 2.6 times the measured."}, "notes": ["BoltzTraP2 interpolated the bands from 338 irreducible k-points. The sums over the Fermi surface are at 300 K, without spin–orbit coupling. The plasma frequency is Drude's, unscreened. All electrons are taken to have one mean free path λ, which isn't calculated. Correlations that make electrons heavier are left out.", "These are the figures of the magnetic order that is given, and can change much with that order.", "The remaining notes are on the crystal's structure and ground state.", "Without a U, r²SCAN can turn an insulating sulfide or selenide with moments into a metal, as r²SCAN did GaV₄S₈ in our tests, though most such metals had no gap in HSE06 either.", "r²SCAN can give a metal moments that are too large, or that the real one lacks, and can choose the wrong order."], "caution": "The crystal's structure or ground state is in some doubt; see the notes after the results.", "structure": {"cell": {"a": 3.66, "c": 8.49}, "sites": [["Ni", "1a", 0, 0, 0], ["Ni", "1b", "1/3", "2/3", 0.3279], ["Co", "1c", "2/3", "1/3", 0.682], ["S", "1a", 0, 0, 0.2578], ["S", "1b", "1/3", "2/3", 0.5869], ["S", "1c", "2/3", "1/3", 0.9395]], "relaxed_in": "r²SCAN", "starting_structure": "a calculated one from the Alexandria database"}, "values": {"plasma_frequency_eV": 3.79, "rms_fermi_velocity_1e5_m_per_s": 4.38, "resistivity_times_mean_free_path_1e-16_ohm_m2": 15.7, "lowest_plasma_frequency_eV": 0.32, "highest_plasma_frequency_eV": 4.64, "resistivity_times_mean_free_path_along_best_axis_1e-16_ohm_m2": 10.5, "resistivity_times_mean_free_path_along_worst_axis_1e-16_ohm_m2": null}, "ground_state": {"method": "r²SCAN", "program": "dft", "energy_above_hull_meV_per_atom": 61, "magnetic_order": "antiferromagnetic"}, "notes_on_the_results": {"notes": ["The plasma frequency is 4.64 eV in the ab plane and 0.32 along c, with a root mean square of 3.79. On their own k-mesh, these sums have 0.47 states per eV and atom at the Fermi level.", "The resistivity times λ is 10.5 × 10⁻¹⁶ Ω m² in the ab plane and 2100 along c, with a harmonic mean of 15.7. A product of over 999 isn't given as a value, since it is only rough, and the k-mesh's noise can make it far too low.", "The remaining notes are on the crystal's structure and ground state.", "Against the structure on which the magnetic orders were first compared, the lowest one's relaxation strains the crystal by up to 3.0% and shifts atoms by up to 0.07 Å."]}, "run_times": {"this_property": ["r²SCAN single point with band energies, 5 runs (12 atoms, 576 k-points, spin-polarised): from 20 s (bands at 48 k-points) to 67 s (bands at 320 k-points) on 16 vCPUs (AMD EPYC), summing to 3.8 min.", "BoltzTraP2, band interpolation and Boltzmann transport, 3 runs (12 atoms, 24 bands): from 5 s (48 irreducible k-points) to 7 s (338 irreducible k-points) on 4 vCPUs (AMD EPYC), summing to 18 s.", "Together these used 61 vCPU-minutes."]}}